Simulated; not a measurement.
{"series": "XPS lines: Interstitials at interface 1, in a stack of monoclinic HfO₂(001) between Ti₃AlC(001) electrodes, by the element", "what_changes": "the element. The atom with the hole differs too, as each member says", "about": "These values are gathered from the members' own records, and the series may have further members that aren't given here. A pair of members is compared in the methods that have both. The methods disagree on it if two put it in opposite orders, each by more than any stated margin, and it's otherwise too close to tell if one is within that margin. Signs are counted likewise. A percentage is null where the mean size is within the margin. Agreement between methods doesn't show that they're right.", "quantities": [{"quantity": "the change that the defect makes in an atom's Hf 4f binding energy, in eV", "methods_and_checks": ["XPS binding energies by ΔSCF in VASP 6.6.1, with plane waves to 420 eV and PAW potentials, in the meta-GGA r²SCAN, the meta-GGA LAK and the GGA PBEsol, each self-consistent. A binding energy is the total energy with one core electron taken from one atom, less the ground state's, with the atoms held. The valence electrons relax about the hole. The hole is spherical and has no spin, and the other core electrons are frozen, so there are no multiplets, spin–orbit splittings, satellites or widths. The structures were relaxed beforehand in our DFT code's r²SCAN. The runs have the one k-point (¼, ¼, 0), 0.2 eV of Gaussian smearing and no spin. The electron goes to the Fermi level, so the cell stays neutral. The hole's periodic images are removed by this study's own model of a Gaussian charge between grounded plates, with the oxide's calculated optical permittivity. The metal's electrons screen the hole, partly on its own atom, whose gain is counted in the bands within about 1 eV of the Fermi level. Holes are made only in the metal and within about 5.5 Å of it, since in so small a cell a further one and its images can pull the oxide's conduction band down to the Fermi level. The defect has the lowest form that a search found near its site, from starts that were built by rule or proposed by learned potentials. It's named as it was built, and its bonds show what it became. Only a few of the added and near atoms have a hole. Most near ones were picked for a bond to an added atom or for the largest change of their potential in our DFT code, so they aren't typical. The Fermi level sets its charge. Its own images are removed by that model too, with the static permittivity and a charge that is fitted to the far atoms' levels. Each binding energy is calculated as a difference from the same line in a gas. A shift uses no measured value. Against measurements, this study's HSE06 values (r²SCAN's at metals) were off on average by 0.32 eV (28.4%) in 55 shifts of atoms at interfaces or defects (with the right sign in 50 of the 51 of 0.3 eV or more), 0.33 eV (12.1%) in 16 shifts between layers (with the right sign in 16 of the 16 of 0.3 eV or more) and 0.42 eV (42% of a typical shift of 1 eV) in 38 lines counted from another element's or from a metal's Fermi level. Our marks are 25% with nine right signs in ten for each of the first two groups, and 0.5 eV for the third. By those, the first misses. Without GeO₂'s values, whose miss led us to change Ge's PAW file, the first group was 0.29 eV (26.6%) off, and the first misses. 49 more measured values have no calculated one. A measured peak's assignment to a bonding is itself often inferred, and some were measured on another shell, as Ga's and Ge's 3d. As a test of the frozen core, HSE06's shifts between gas molecules were set against all-electron ΔSCF in PySCF: Hf 4f was, on average over 3 shifts, 0.29 eV (21%) too large. Each value is one atom's, in one small model, and atoms of one bonding differ by a few tenths of an eV in a glass. The core is frozen but for the hole."], "members": [{"member": "interstitial B, 0.6 Å outside the electrode's outer plane at interface 1: Hf110, bonded to the added B, with bonds to five O and one B", "note": "In r²SCAN, LAK and PBEsol the hole on Hf110 with the defect takes much of an electron from the metal, so its line is a well-screened state's, up to about 1 eV under the poorly screened one. In r²SCAN, LAK and PBEsol the hole on Hf110 in the clean stack takes much of an electron from the metal, so its line is a well-screened state's, up to about 1 eV under the poorly screened one.", "r²SCAN": 0.16, "LAK": 0.18, "PBEsol": 0.08}, {"member": "interstitial H, 1.8 Å into the monoclinic HfO₂(001) from the electrode's outer plane at interface 1: Hf114, bonded to the added H, with bonds to six O and one H", "note": "In r²SCAN, LAK and PBEsol the hole on Hf114 with the defect takes much of an electron from the metal, so its line is a well-screened state's, up to about 1 eV under the poorly screened one. In r²SCAN, LAK and PBEsol the hole on Hf114 in the clean stack takes much of an electron from the metal, so its line is a well-screened state's, up to about 1 eV under the poorly screened one.", "r²SCAN": -0.01, "LAK": -0.02, "PBEsol": -0.01}, {"member": "interstitial N, 0.4 Å outside the electrode's outer plane at interface 1: Hf110, bonded to the added N, with bonds to five O and one N", "note": "In r²SCAN, LAK and PBEsol the hole on Hf110 with the defect takes much of an electron from the metal, so its line is a well-screened state's, up to about 1 eV under the poorly screened one. In r²SCAN, LAK and PBEsol the hole on Hf110 in the clean stack takes much of an electron from the metal, so its line is a well-screened state's, up to about 1 eV under the poorly screened one.", "r²SCAN": 0.29, "LAK": 0.3, "PBEsol": 0.26}, {"member": "interstitial O, 1.9 Å into the monoclinic HfO₂(001) from the electrode's outer plane at interface 1: Hf115, bonded to the added O, with bonds to seven O", "note": "In r²SCAN, LAK and PBEsol the hole on Hf115 with the defect takes much of an electron from the metal, so its line is a well-screened state's, up to about 1 eV under the poorly screened one. In r²SCAN, LAK and PBEsol the hole on Hf115 in the clean stack takes much of an electron from the metal, so its line is a well-screened state's, up to about 1 eV under the poorly screened one.", "r²SCAN": 0.18, "LAK": 0.18, "PBEsol": 0.16}], "agreement": {"margin": 0.1, "all methods": {"on_each_member's_sign": {"agree": 2, "disagree": 0, "too_close_to_tell": 2}, "on_each_pair's_order": {"agree": 3, "disagree": 0, "too_close_to_tell": 3}}, "LAK against r²SCAN": {"on_each_member's_sign": {"agree": 3, "disagree": 0, "too_close_to_tell": 1}, "on_each_pair's_order": {"agree": 5, "disagree": 0, "too_close_to_tell": 1}, "mean_difference": 0.005, "mean_absolute_difference_as_percent_of_the_mean_size": 6.2, "mean_absolute_difference_in_changes_between_members_as_percent_of_their_mean_size": 10.9}, "PBEsol against r²SCAN": {"on_each_member's_sign": {"agree": 2, "disagree": 0, "too_close_to_tell": 2}, "on_each_pair's_order": {"agree": 3, "disagree": 0, "too_close_to_tell": 3}, "mean_difference": -0.0325, "mean_absolute_difference_as_percent_of_the_mean_size": 20.3, "mean_absolute_difference_in_changes_between_members_as_percent_of_their_mean_size": 27.2}}}, {"quantity": "the change that the defect makes in an atom's O 1s binding energy, in eV", "methods_and_checks": ["XPS binding energies by ΔSCF in VASP 6.6.1, with plane waves to 420 eV and PAW potentials, in the meta-GGA r²SCAN, the meta-GGA LAK and the GGA PBEsol, each self-consistent. A binding energy is the total energy with one core electron taken from one atom, less the ground state's, with the atoms held. The valence electrons relax about the hole. The hole is spherical and has no spin, and the other core electrons are frozen, so there are no multiplets, spin–orbit splittings, satellites or widths. The structures were relaxed beforehand in our DFT code's r²SCAN. The runs have the one k-point (¼, ¼, 0), 0.2 eV of Gaussian smearing and no spin. The electron goes to the Fermi level, so the cell stays neutral. The hole's periodic images are removed by this study's own model of a Gaussian charge between grounded plates, with the oxide's calculated optical permittivity. The metal's electrons screen the hole, partly on its own atom, whose gain is counted in the bands within about 1 eV of the Fermi level. Holes are made only in the metal and within about 5.5 Å of it, since in so small a cell a further one and its images can pull the oxide's conduction band down to the Fermi level. The defect has the lowest form that a search found near its site, from starts that were built by rule or proposed by learned potentials. It's named as it was built, and its bonds show what it became. Only a few of the added and near atoms have a hole. Most near ones were picked for a bond to an added atom or for the largest change of their potential in our DFT code, so they aren't typical. The Fermi level sets its charge. Its own images are removed by that model too, with the static permittivity and a charge that is fitted to the far atoms' levels. Each binding energy is calculated as a difference from the same line in a gas, and put on an absolute scale by the measured O 1s at 539.9 eV in H₂O (as given in Huang, J. Chem. Theory Comput., 20, 7990, 2024). A shift uses no measured value. Against measurements, this study's HSE06 values (r²SCAN's at metals) were off on average by 0.32 eV (28.4%) in 55 shifts of atoms at interfaces or defects (with the right sign in 50 of the 51 of 0.3 eV or more), 0.33 eV (12.1%) in 16 shifts between layers (with the right sign in 16 of the 16 of 0.3 eV or more) and 0.42 eV (42% of a typical shift of 1 eV) in 38 lines counted from another element's or from a metal's Fermi level. Our marks are 25% with nine right signs in ten for each of the first two groups, and 0.5 eV for the third. By those, the first misses. Without GeO₂'s values, whose miss led us to change Ge's PAW file, the first group was 0.29 eV (26.6%) off, and the first misses. 49 more measured values have no calculated one. A measured peak's assignment to a bonding is itself often inferred, and some were measured on another shell, as Ga's and Ge's 3d. Of the shifts in the first two groups, O's 12 were 0.50 eV (32.1%) off. As a test of the frozen core, HSE06's shifts between gas molecules were set against all-electron ΔSCF in PySCF: O 1s was, on average over 15 shifts, 0.02 eV (1%) off. Each value is one atom's, in one small model, and atoms of one bonding differ by a few tenths of an eV in a glass. The core is frozen but for the hole."], "members": [{"member": "interstitial B, 0.6 Å outside the electrode's outer plane at interface 1: O104, 2.9 Å from the defect's centre, with bonds to two Hf and one Ti", "r²SCAN": -0.26, "LAK": -0.26, "PBEsol": -0.27}, {"member": "interstitial C, 0.5 Å outside the electrode's outer plane at interface 1: O104, 2.9 Å from the defect's centre, with bonds to two Hf and one Ti", "r²SCAN": -0.16, "LAK": -0.15, "PBEsol": -0.18}, {"member": "interstitial H, 1.8 Å into the monoclinic HfO₂(001) from the electrode's outer plane at interface 1: O99, 2.4 Å from the defect's centre, with bonds to two Hf, one Al and one Ti", "r²SCAN": 0.31, "LAK": 0.29, "PBEsol": 0.32}, {"member": "interstitial N, 0.4 Å outside the electrode's outer plane at interface 1: O104, 2.9 Å from the defect's centre, with bonds to two Hf and one Ti", "r²SCAN": -0.06, "LAK": -0.05, "PBEsol": -0.08}, {"member": "interstitial O, 1.9 Å into the monoclinic HfO₂(001) from the electrode's outer plane at interface 1: O121, 2.6 Å from the defect's centre, with bonds to three Hf", "r²SCAN": -0.05, "LAK": -0.04, "PBEsol": -0.04}], "agreement": {"margin": 0.1, "all methods": {"on_each_member's_sign": {"agree": 3, "disagree": 0, "too_close_to_tell": 2}, "on_each_pair's_order": {"agree": 7, "disagree": 0, "too_close_to_tell": 3}}, "LAK against r²SCAN": {"on_each_member's_sign": {"agree": 3, "disagree": 0, "too_close_to_tell": 2}, "on_each_pair's_order": {"agree": 7, "disagree": 0, "too_close_to_tell": 3}, "mean_difference": 0.002, "mean_absolute_difference_as_percent_of_the_mean_size": 6.0, "mean_absolute_difference_in_changes_between_members_as_percent_of_their_mean_size": 5.6}, "PBEsol against r²SCAN": {"on_each_member's_sign": {"agree": 3, "disagree": 0, "too_close_to_tell": 2}, "on_each_pair's_order": {"agree": 7, "disagree": 0, "too_close_to_tell": 3}, "mean_difference": -0.006, "mean_absolute_difference_as_percent_of_the_mean_size": 8.3, "mean_absolute_difference_in_changes_between_members_as_percent_of_their_mean_size": 7.2}}}, {"quantity": "the change that the defect makes in an atom's Ti 2p binding energy, in eV", "methods_and_checks": ["XPS binding energies by ΔSCF in VASP 6.6.1, with plane waves to 420 eV and PAW potentials, in the meta-GGA r²SCAN, the meta-GGA LAK and the GGA PBEsol, each self-consistent. A binding energy is the total energy with one core electron taken from one atom, less the ground state's, with the atoms held. The valence electrons relax about the hole. The hole is spherical and has no spin, and the other core electrons are frozen, so there are no multiplets, spin–orbit splittings, satellites or widths. The structures were relaxed beforehand in our DFT code's r²SCAN. The runs have the one k-point (¼, ¼, 0), 0.2 eV of Gaussian smearing and no spin. The electron goes to the Fermi level, so the cell stays neutral. The hole's periodic images are removed by this study's own model of a Gaussian charge between grounded plates, with the oxide's calculated optical permittivity. The metal's electrons screen the hole, partly on its own atom, whose gain is counted in the bands within about 1 eV of the Fermi level. Holes are made only in the metal and within about 5.5 Å of it, since in so small a cell a further one and its images can pull the oxide's conduction band down to the Fermi level. The defect has the lowest form that a search found near its site, from starts that were built by rule or proposed by learned potentials. It's named as it was built, and its bonds show what it became. Only a few of the added and near atoms have a hole. Most near ones were picked for a bond to an added atom or for the largest change of their potential in our DFT code, so they aren't typical. The Fermi level sets its charge. Its own images are removed by that model too, with the static permittivity and a charge that is fitted to the far atoms' levels. Each binding energy is calculated as a difference from the same line in a gas, and put on an absolute scale by the measured Ti 2p₃/₂ at 465.4 eV in TiCl₄ (as given in Kahk, Faraday Discuss., 236, 364, 2022). A shift uses no measured value. Against measurements, this study's HSE06 values (r²SCAN's at metals) were off on average by 0.32 eV (28.4%) in 55 shifts of atoms at interfaces or defects (with the right sign in 50 of the 51 of 0.3 eV or more), 0.33 eV (12.1%) in 16 shifts between layers (with the right sign in 16 of the 16 of 0.3 eV or more) and 0.42 eV (42% of a typical shift of 1 eV) in 38 lines counted from another element's or from a metal's Fermi level. Our marks are 25% with nine right signs in ten for each of the first two groups, and 0.5 eV for the third. By those, the first misses. Without GeO₂'s values, whose miss led us to change Ge's PAW file, the first group was 0.29 eV (26.6%) off, and the first misses. 49 more measured values have no calculated one. A measured peak's assignment to a bonding is itself often inferred, and some were measured on another shell, as Ga's and Ge's 3d. As a test of the frozen core, HSE06's shifts between gas molecules were set against all-electron ΔSCF in PySCF: Ti 2p was, in one shift, 0.29 eV (7%) too large. Each value is one atom's, in one small model, and atoms of one bonding differ by a few tenths of an eV in a glass. The core is frozen but for the hole."], "members": [{"member": "interstitial B, 0.6 Å outside the electrode's outer plane at interface 1: Ti90, bonded to the added B, with bonds to two Al, one B, one C and one O", "r²SCAN": -0.02, "LAK": -0.01, "PBEsol": -0.04}, {"member": "interstitial C, 0.5 Å outside the electrode's outer plane at interface 1: Ti92, bonded to the added C, with bonds to two Al, two C and one O", "r²SCAN": 0.04, "LAK": 0.04, "PBEsol": 0.02}, {"member": "interstitial H, 1.8 Å into the monoclinic HfO₂(001) from the electrode's outer plane at interface 1: Ti86, bonded to the added H, with bonds to three Al, one C, one H and one O", "r²SCAN": 0.03, "LAK": 0.02, "PBEsol": 0.04}], "agreement": {"margin": 0.1, "all methods": {"on_each_member's_sign": {"agree": 0, "disagree": 0, "too_close_to_tell": 3}, "on_each_pair's_order": {"agree": 0, "disagree": 0, "too_close_to_tell": 3}}, "LAK against r²SCAN": {"on_each_member's_sign": {"agree": 0, "disagree": 0, "too_close_to_tell": 3}, "on_each_pair's_order": {"agree": 0, "disagree": 0, "too_close_to_tell": 3}, "mean_difference": 0.0, "mean_absolute_difference_as_percent_of_the_mean_size": null, "mean_absolute_difference_in_changes_between_members_as_percent_of_their_mean_size": null}, "PBEsol against r²SCAN": {"on_each_member's_sign": {"agree": 0, "disagree": 0, "too_close_to_tell": 3}, "on_each_pair's_order": {"agree": 0, "disagree": 0, "too_close_to_tell": 3}, "mean_difference": -0.01, "mean_absolute_difference_as_percent_of_the_mean_size": null, "mean_absolute_difference_in_changes_between_members_as_percent_of_their_mean_size": null}}}, {"quantity": "the change that the defect makes in an atom's Al 2p binding energy, in eV", "methods_and_checks": ["XPS binding energies by ΔSCF in VASP 6.6.1, with plane waves to 420 eV and PAW potentials, in the meta-GGA r²SCAN, the meta-GGA LAK and the GGA PBEsol, each self-consistent. A binding energy is the total energy with one core electron taken from one atom, less the ground state's, with the atoms held. The valence electrons relax about the hole. The hole is spherical and has no spin, and the other core electrons are frozen, so there are no multiplets, spin–orbit splittings, satellites or widths. The structures were relaxed beforehand in our DFT code's r²SCAN. The runs have the one k-point (¼, ¼, 0), 0.2 eV of Gaussian smearing and no spin. The electron goes to the Fermi level, so the cell stays neutral. The hole's periodic images are removed by this study's own model of a Gaussian charge between grounded plates, with the oxide's calculated optical permittivity. The metal's electrons screen the hole, partly on its own atom, whose gain is counted in the bands within about 1 eV of the Fermi level. Holes are made only in the metal and within about 5.5 Å of it, since in so small a cell a further one and its images can pull the oxide's conduction band down to the Fermi level. The defect has the lowest form that a search found near its site, from starts that were built by rule or proposed by learned potentials. It's named as it was built, and its bonds show what it became. Only a few of the added and near atoms have a hole. Most near ones were picked for a bond to an added atom or for the largest change of their potential in our DFT code, so they aren't typical. The Fermi level sets its charge. Its own images are removed by that model too, with the static permittivity and a charge that is fitted to the far atoms' levels. Each binding energy is calculated as a difference from the same line in a gas, and put on an absolute scale by the measured Al 2p at 79.33 eV in Al(C₅H₇O₂)₃ (as given in Schaaf, Lawrence Berkeley Laboratory preprint LBL-4176, 1975, on an old scale that is probably about 0.2 eV low). A shift uses no measured value. Against measurements, this study's HSE06 values (r²SCAN's at metals) were off on average by 0.32 eV (28.4%) in 55 shifts of atoms at interfaces or defects (with the right sign in 50 of the 51 of 0.3 eV or more), 0.33 eV (12.1%) in 16 shifts between layers (with the right sign in 16 of the 16 of 0.3 eV or more) and 0.42 eV (42% of a typical shift of 1 eV) in 38 lines counted from another element's or from a metal's Fermi level. Our marks are 25% with nine right signs in ten for each of the first two groups, and 0.5 eV for the third. By those, the first misses. Without GeO₂'s values, whose miss led us to change Ge's PAW file, the first group was 0.29 eV (26.6%) off, and the first misses. 49 more measured values have no calculated one. A measured peak's assignment to a bonding is itself often inferred, and some were measured on another shell, as Ga's and Ge's 3d. As a test of the frozen core, HSE06's shifts between gas molecules were set against all-electron ΔSCF in PySCF: Al 2p was, on average over 2 shifts, 0.15 eV (12%) off. Each value is one atom's, in one small model, and atoms of one bonding differ by a few tenths of an eV in a glass. The core is frozen but for the hole."], "members": [{"member": "interstitial C, 0.5 Å outside the electrode's outer plane at interface 1: Al91, bonded to the added C, with bonds to four Ti, one C and one O", "r²SCAN": 0.28, "LAK": 0.28, "PBEsol": 0.2}, {"member": "interstitial N, 0.4 Å outside the electrode's outer plane at interface 1: Al91, bonded to the added N, with bonds to three Ti, one N and one O", "r²SCAN": 0.53, "LAK": 0.53, "PBEsol": 0.43}, {"member": "interstitial O, 1.9 Å into the monoclinic HfO₂(001) from the electrode's outer plane at interface 1: Al87, bonded to the added O, with bonds to seven Ti and one O", "r²SCAN": 0.66, "LAK": 0.65, "PBEsol": 0.55}], "agreement": {"margin": 0.1, "all methods": {"on_each_member's_sign": {"agree": 3, "disagree": 0}, "on_each_pair's_order": {"agree": 3, "disagree": 0}}, "LAK against r²SCAN": {"on_each_member's_sign": {"agree": 3, "disagree": 0}, "on_each_pair's_order": {"agree": 3, "disagree": 0}, "mean_difference": -0.00333, "mean_absolute_difference_as_percent_of_the_mean_size": 0.7, "mean_absolute_difference_in_changes_between_members_as_percent_of_their_mean_size": 2.6}, "PBEsol against r²SCAN": {"on_each_member's_sign": {"agree": 3, "disagree": 0}, "on_each_pair's_order": {"agree": 3, "disagree": 0}, "mean_difference": -0.0967, "mean_absolute_difference_as_percent_of_the_mean_size": 19.7, "mean_absolute_difference_in_changes_between_members_as_percent_of_their_mean_size": 7.9}}}]}